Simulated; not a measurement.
{"property": "migration barrier, by several methods", "host": "ZnTe", "host_structure": "zinc-blende", "defect": "interstitial O", "charge": 0, "unpaired_electrons": 0, "definition": "The highest point of the lowest path that was found on which the guest can travel without end in at least one direction, counted from the defect's lowest form (a form is a relaxed local minimum), at a fixed charge and spin. As for diffusion in equilibrium, the path needn't pass through that form, though a guest that starts there has to get out of it first. The guest may take a host atom's site while that atom stays beside it (within 3.3 Å for the lowest form, unless the path has a lower one, and about 4.7 Å on the way, or 0.3 Å more in the larger cell). It leaves out the energy to form the defect, and any trapping at others. That path is r²SCAN's, for travel in all three dimensions. A rough first look in r²SCAN tried the charges +2, 0 and −2, and set aside +2, for which it had no lowest form that held its carriers. This one was taken as the lowest of the rest over part of the gap. It needn't be the stable one at a given Fermi level.", "in_every_method": "The structures are r²SCAN's, in fixed supercells on the host's r²SCAN lattice, and the other methods' values are at those. A method shares the doubts of those that it builds on. There is no zero-point, thermal or spin–orbit term, and the two functionals have no added dispersion term. The values are for supercells with no spin polarisation, and a state with opposite moments on two parts of the defect can be lower.", "check_against_measurements": "Only the two functionals were set against measurements of anything like this defect. The search can miss a lower form or path, which no later method would mend, and a measured barrier can include trapping or be along a harder direction.", "methods": [{"method": "r²SCAN", "program": "dft", "how": "Plane-wave PAW DFT, on the host's r²SCAN lattice, with the supercell fixed and all atoms free. Forms were relaxed from many starts and joined by climbing-image elastic bands, in r²SCAN at 420 eV, in 64 sites with 2×2×2 k-points. The search then went on from its low forms and hops in 128 sites with one mean-value k-point. In all it took 56 relaxations and 32 bands in r²SCAN. r²SCAN's barrier is from single points on the deciding structures, at 520 eV with 2×2×2 k-points. Those runs were made earlier, and aren't among the times below.", "known_error": "It missed 10 loosely measured barriers of interstitials, most in nitrides, by 0.43 eV on average (at worst 1.15 too low).", "barrier_eV": 0.88}, {"method": "HSE06", "program": "dft", "how": "r²SCAN's value, plus the change from r²SCAN to HSE06 in self-consistent single points, in 64 sites at 520 eV with 2×2×2 k-points.", "known_error": "With its own structures it did about as well as r²SCAN on those.", "barrier_eV": 1.02}, {"method": "RPA+ on r²SCAN's orbitals", "program": "dft", "how": "r²SCAN's value, plus the change from r²SCAN to exact exchange with random-phase correlation and a local short-range correction, evaluated once on r²SCAN's orbitals. That is for the whole cell of 64 sites at 500 eV, without the cores' correlation, at the one k-point (½, ½, 0).", "known_error": "It wasn't checked on this sort of defect, and was no nearer than r²SCAN to other guests' measured barriers. Another k-point moved its change by up to 0.24 eV in a test with a small gap, and by 0.03 or less in four others.", "barrier_eV": 0.94, "each_run_with_its_scf": ["42.3 minutes on 32 vCPUs, with 30 GiB", "38.5 minutes on 32 vCPUs, with 30 GiB"]}, {"method": "RPA+ on HSE06's orbitals", "program": "dft", "how": "HSE06's value, plus the change from HSE06 to exact exchange with random-phase correlation and a local short-range correction, evaluated once on HSE06's orbitals. That is for the whole cell of 64 sites at 500 eV, without the cores' correlation, at the one k-point (½, ½, 0).", "known_error": "It wasn't checked on this sort of defect, and was no nearer than r²SCAN to other guests' measured barriers. Other k-points moved its change by up to 0.05 eV in five hops in Si and Ge.", "barrier_eV": 0.97, "each_run_with_its_scf": ["47.4 minutes on 32 vCPUs, with 38 GiB", "48.4 minutes on 32 vCPUs, with 38 GiB"]}, {"method": "CCSD(T) embedded in RPA+", "program": "dft", "how": "The value in RPA+ on HSE06's orbitals, plus the change when coupled cluster with singles, doubles and perturbative triples replaces it for 52 electrons on and around 1 O, 1 Zn and 2 Te, in the same cell and at the same k-point. It keeps about 8 to 11 virtual natural orbitals for each occupied one, with an MP2 correction for more. The rest of the crystal stays in RPA+.", "known_error": "It wasn't checked on this sort of defect, and was no nearer than r²SCAN to other guests' measured barriers. A larger region or more virtual orbitals moved it by up to 0.03 eV in five simple closed-shell hops.", "barrier_eV": 1.0, "each_run_with_its_scf_and_rpa": ["99.9 minutes on 32 vCPUs, with 43 GiB", "104.5 minutes on 32 vCPUs, with 42 GiB"]}], "warnings_in_those_runs": {"correlation_precision": "With these settings, the correlated method runs partly below double precision."}, "structures": {"about": "r²SCAN's places in the smaller cell, in Å, of the atoms near the change, at the minimum and then at the saddle, where like atoms are paired by nearness. The saddle needn't lie beside the minimum, so the arrows needn't show a single hop, and an atom's periodic image may be nearer to the guest than the place that is shown. A star marks CCSD(T)'s region.", "unit_cell_ang": [[6.114, 0.0, 0.0], [0.0, 6.114, 0.0], [0.0, 0.0, 6.114]], "supercell_ang": [[0.0, 0.0, 12.228], [12.228, 0.0, 0.0], [0.0, 12.228, 0.0]], "atoms": ["O* 0.00 0.00 0.00 → 0.48 -0.05 -0.46", "Zn* 0.70 -1.60 -0.67 → 0.48 -1.92 -0.45", "Te* -1.31 0.39 1.34 → -1.12 0.21 1.15", "Te* 2.17 0.02 -2.15 → 2.09 0.21 -2.06", "Te -1.05 -3.03 -2.00 → -1.11 -3.12 -2.05", "Te 2.03 -3.02 1.08 → 2.08 -3.12 1.14", "Zn -2.74 1.73 -0.43 → -2.62 1.64 -0.44", "Zn 0.46 1.73 2.77 → 0.47 1.64 2.65"]}, "run_times": ["r²SCAN single point, in the DFT code, 2 runs (65 atoms): 32 s each on 16 vCPUs (AMD EPYC).", "HSE06 single point, in the DFT code, 2 runs (65 atoms): 262 to 263 s each on 16 vCPUs (AMD EPYC).", "RPA+ single point on r²SCAN's orbitals, in the DFT code, 2 runs (65 atoms): 2,308 to 2,537 s each on 32 vCPUs (AMD EPYC).", "RPA+ single point on HSE06's orbitals, in the DFT code, 2 runs (65 atoms): 2,848 to 2,905 s each on 32 vCPUs (AMD EPYC).", "CCSD(T) within RPA+ single point on HSE06's orbitals, in the DFT code, 2 runs (65 atoms): 5,997 to 6,273 s each on 32 vCPUs (AMD EPYC)."]}